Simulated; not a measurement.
{"formula": "Mn2(PO4)Cl", "space_group": "Pna2_1", "property": "a calculation that gave no result", "of": {"calculation": "magnetocrystalline anisotropy", "settings": {"functional": "r2SCAN", "self-consistent": false}}, "method": {"name": "magnetocrystalline anisotropy, for the crystal as relaxed in r²SCAN+U (U = 1.7 eV on Mn)", "program": "dft"}, "notes": ["The remaining notes are on the crystal's structure and ground state.", "In our tests on oxides of divalent Mn or Ni, the gap in r²SCAN with a U was mostly too narrow, by up to 1.8 eV.", "r²SCAN+U can choose the wrong magnetic order, or give one to a crystal that really has none."], "structure": {"cell": {"a": 11.416, "b": 8.097, "c": 4.916}, "sites": [["Mn", "4a", 0.1201, 0.1043, 0], ["Mn", "4a", 0.1241, 0.6539, 0.0039], ["P", "4a", 0.1637, 0.878, 0.4544], ["O", "4a", 0.0444, 0.8756, 0.3015], ["O", "4a", 0.1494, 0.8782, 0.7645], ["O", "4a", 0.2258, 0.0358, 0.355], ["O", "4a", 0.2287, 0.7227, 0.3544], ["Cl", "4a", 0.066, 0.3788, 0.2637]], "relaxed_in": "r²SCAN+U (U = 1.7 eV on Mn)", "starting_structure": "a measured one from the Crystallography Open Database"}, "ground_state": {"method": "r²SCAN+U", "program": "dft", "energy_above_hull_meV_per_atom": 0, "magnetic_order": "antiferromagnetic"}, "notes_on_the_results": {"notes": ["The anisotropy is not settled, since spin–orbit coupling cants the spins or mixes the levels too strongly for second variation to hold. Second variation gives K = 0.098 MJ/m³, which isn't given as a value. Spin–orbit coupling is added to the collinear state by second variation. In r²SCAN the spin moments within atomic spheres are Mn1 ±4.17, Mn2 ±4.15 μB. This calculation leaves out the U, so its moments and gap differ from the ground state's. Without spin–orbit coupling, and on a rough k-mesh, the gap is about 3.7 eV. The finest k-mesh has 240 points, with 243 empty bands and a smearing of 0.05 eV."]}, "run_times": {"this_calculation": ["r²SCAN single point with force-theorem magnetic anisotropy, 2 runs (32 atoms, 30 k-points, spin-polarised): 3.4 min and 15 min (240-point k-mesh for the non-self-consistent bands) on 16 vCPUs (AMD EPYC).", "pymatgen, Ewald sums of magnetic dipoles: 1 s on 4 vCPUs (AMD EPYC).", "Together these used 5.0 vCPU-hours."]}}